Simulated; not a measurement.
{"formula": "AuCrGeS3", "space_group": "Cmcm", "property": "band gap", "method": {"name": "HSE06, without phonons or spin–orbit coupling", "program": "dft", "known_error": "In our tests on 44 magnetic insulators of 3d metals, HSE06 missed the measured gap, mostly an edge of absorption, by 0.7 eV on average, and was usually too wide."}, "notes": ["Whether the gap is direct is judged in the zone of the magnetic cell, which is twice as large as the crystal's primitive cell and folds its bands.", "HSE06 can open a false gap in a magnetic chalcogenide, pnictide or intermetallic compound of V, Cr, Fe, Co or Ni that is really a metal, or make a real gap far too wide: in one of our tests three times the measured one.", "HSE06 with spin–orbit coupling isn't set up here for magnets.", "Spin–orbit coupling, which is left out, may change this gap.", "The remaining notes are on the crystal's structure and ground state.", "r²SCAN can choose the wrong magnetic order, or give one to a crystal that really has none."], "caution": "The crystal's structure or ground state is in some doubt; see the notes after the results.", "values": {"band_gap_eV": 0.75, "gap_type": "indirect", "least_direct_gap_eV": 1.17, "band_gap_with_spin_orbit_eV": null}, "structure": {"cell": {"a": 3.553, "b": 13.511, "c": 9.584}, "sites": [["Au", "4c", 0, 0.3308, 0.25], ["Cr", "4a", 0, 0, 0], ["Ge", "4c", 0, 0.6734, 0.25], ["S", "4c", 0, 0.0469, 0.25], ["S", "8f", 0, 0.3793, 0.0161]], "relaxed_in": "r²SCAN", "starting_structure": "a calculated one from the Open Quantum Materials Database"}, "ground_state": {"method": "r²SCAN", "program": "dft", "energy_above_hull_meV_per_atom": 96, "band_gap_eV": 0.27, "band_gap_with_spin_orbit_eV": 0.23, "magnetic_order": "antiferromagnetic"}, "notes_on_the_results": {"notes": ["The remaining notes are on the crystal's structure and ground state.", "In rougher runs, whose k-points may differ, another magnetic order lies only 1.7 meV per Cr above the one that is given, and has a gap in r²SCAN that is about 0.5 eV wider.", "Calculated moments can open a gap as narrow as this crystal's in one that is really a metal, as r²SCAN's do in TaSe₂, though a real gap may also be wider."]}, "run_times": {"this_property": ["HSE06 single point with band energies (24 atoms, 24 k-points, bands at 7 k-points, spin-polarised): 2.4 min on 16 vCPUs (Intel Xeon).", "HSE06 single point with band energies (24 atoms, 24 k-points, bands at 7 k-points, spin-polarised): 83 s on 32 vCPUs (AMD EPYC).", "PBEsol+U single point, 2 runs (24 atoms, 6 k-points, spin-polarised): 11 to 14 s each on 4 vCPUs (AMD EPYC).", "PBEsol+U search for the lowest filling of the orbitals (24 atoms, 6 k-points, spin-polarised, light settings): 30 s on 4 vCPUs (AMD EPYC).", "Together these used 86 vCPU-minutes."]}}